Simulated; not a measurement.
{"formula": "Cs4RbCl5", "space_group": "I4/mmm", "property": "effective masses", "method": {"name": "r²SCAN+rVV10 without spin–orbit coupling or phonons, as the bare bands' conductivity masses, averaged over each edge's carriers at 300 K", "program": "The DFT code and BoltzTraP2 26.3.1", "known_error": "We have no test on bands as narrow as its holes', whose masses depend strongly on the functional, and whose real carriers often hop as small polarons, while in our tests the electrons' masses of 12 semiconductors were 8% off HSE06's."}, "notes": ["A carrier's mass is the harmonic mean over directions.", "The distance to the next band is the least at one k-point, among the states within 0.1 eV of the edge.", "Coordinates of k are in the reciprocal axes of the conventional cell.", "The remaining notes are on the crystal's structure and ground state.", "The gap of a halide in r²SCAN+rVV10 is typically 25 to 35% too narrow, by our tests."], "values": {"electron_mass_mₑ": 0.43, "electron_density_of_states_mass_mₑ": 0.42, "effective_density_of_conduction_states_at_300_K_per_cm3": 6.9e+18, "conduction_bottom_at": "Γ", "distance_to_the_next_conduction_band_eV": 0.28, "hole_mass_mₑ": 4.6, "hole_masses_by_direction_mₑ": {"in the ab plane": 3.2, "along c": 32}, "hole_density_of_states_mass_mₑ": 16, "effective_density_of_valence_states_at_300_K_per_cm3": 1.5e+21, "valence_top_at": "zone-boundary point k = (0.5, 0.5, 0)", "distance_to_the_next_valence_band_eV": 0.0}, "structure": {"cell": {"a": 4.853, "c": 34.242}, "sites": [["Cs", "4e", 0, 0, 0.1986], ["Cs", "4e", 0, 0, 0.4009], ["Rb", "2a", 0, 0, 0], ["Cl", "2b", 0, 0, 0.5], ["Cl", "4e", 0, 0, 0.0964], ["Cl", "4e", 0, 0, 0.2996]], "relaxed_in": "r²SCAN+rVV10", "starting_structure": "a calculated one from the Alexandria database"}, "ground_state": {"method": "r²SCAN+rVV10", "program": "dft", "energy_above_hull_meV_per_atom": 38, "magnetic_order": "none"}, "notes_on_the_results": {"notes": ["Two bands meet at the valence top, to within 5 meV."]}, "run_times": {"this_property": ["r²SCAN+rVV10 single point with band energies, 2 runs (10 atoms, 25 k-points): 25 s (bands at 22 k-points) and 38 s (bands at 28 k-points) on 4 vCPUs (Intel Xeon).", "r²SCAN+rVV10 single point with band energies, 4 runs (10 atoms, 25 k-points): from 15 s (bands at 247 k-points) to 31 s (bands at 320 k-points) on 16 vCPUs (Intel Xeon), summing to 91 s.", "BoltzTraP2, band interpolation and Boltzmann transport (10 atoms, 18 bands, 387 irreducible k-points): 12 s on 4 vCPUs (AMD EPYC).", "Together these used 29 vCPU-minutes."]}}